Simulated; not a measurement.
{"series": "Responses to fields and strains: GaN with n Mg on cation sites and n Ti on cation sites, in a cell of 48 formula units, as a film at -2% strain", "what_changes": "the number n", "about": "These values are gathered from the members' own records, and the series may have further members that aren't given here. A pair of members is compared in the methods that have both. The methods disagree on it if two put it in opposite orders, each by more than any stated margin, and it's otherwise too close to tell if one is within that margin. Signs are counted likewise. A percentage is null where the mean size is within the margin. Agreement between methods doesn't show that they're right.", "quantities": [{"quantity": "the wurtzite phase's static permittivity along c", "methods_and_checks": ["DFT, for one domain at 0 K, from structures that the learned potential PET-MAD proposed. Each functional has its own relaxations. Against measurements, the static permittivity of stress-free cells in r²SCAN+rVV10 had errors of +0 to +1% (2 values) in GaN."], "members": [{"member": "n = 0 (Ga48N48)", "r²SCAN+rVV10": 10.3, "r²SCAN": 10.4, "PBEsol": 10.91, "LDA": 10.45}, {"member": "n = 4 (Ga40Mg4Ti4N48)", "r²SCAN+rVV10": 11.43, "r²SCAN": 11.54, "PBEsol": 12.2, "LDA": 11.75}, {"member": "n = 8 (Ga32Mg8Ti8N48)", "r²SCAN+rVV10": 11.88, "r²SCAN": 11.99, "PBEsol": 12.74, "LDA": 12.33}], "agreement": {"margin": 0.05, "all methods": {"on_each_member's_sign": {"agree": 3, "disagree": 0}, "on_each_pair's_order": {"agree": 3, "disagree": 0}}, "r²SCAN against r²SCAN+rVV10": {"on_each_member's_sign": {"agree": 3, "disagree": 0}, "on_each_pair's_order": {"agree": 3, "disagree": 0}, "mean_difference": 0.107, "mean_absolute_difference_as_percent_of_the_mean_size": 1.0, "mean_absolute_difference_in_changes_between_members_as_percent_of_their_mean_size": 0.6}, "PBEsol against r²SCAN+rVV10": {"on_each_member's_sign": {"agree": 3, "disagree": 0}, "on_each_pair's_order": {"agree": 3, "disagree": 0}, "mean_difference": 0.747, "mean_absolute_difference_as_percent_of_the_mean_size": 6.7, "mean_absolute_difference_in_changes_between_members_as_percent_of_their_mean_size": 15.8}, "LDA against r²SCAN+rVV10": {"on_each_member's_sign": {"agree": 3, "disagree": 0}, "on_each_pair's_order": {"agree": 3, "disagree": 0}, "mean_difference": 0.307, "mean_absolute_difference_as_percent_of_the_mean_size": 2.7, "mean_absolute_difference_in_changes_between_members_as_percent_of_their_mean_size": 19.0}}}, {"quantity": "the wurtzite phase's e33, in C/m²", "methods_and_checks": ["DFT, for one domain at 0 K, from structures that the learned potential PET-MAD proposed. Each functional has its own relaxations. This quantity wasn't checked against measurements in GaN."], "members": [{"member": "n = 0 (Ga48N48)", "r²SCAN+rVV10": 0.59, "r²SCAN": 0.52, "PBEsol": 0.55, "LDA": 0.62}, {"member": "n = 4 (Ga40Mg4Ti4N48)", "r²SCAN+rVV10": 0.67, "r²SCAN": 0.6, "PBEsol": 0.65, "LDA": 0.72}, {"member": "n = 8 (Ga32Mg8Ti8N48)", "r²SCAN+rVV10": 0.74, "r²SCAN": 0.67, "PBEsol": 0.72, "LDA": 0.8}], "agreement": {"margin": 0.015, "all methods": {"on_each_member's_sign": {"agree": 3, "disagree": 0}, "on_each_pair's_order": {"agree": 3, "disagree": 0}}, "r²SCAN against r²SCAN+rVV10": {"on_each_member's_sign": {"agree": 3, "disagree": 0}, "on_each_pair's_order": {"agree": 3, "disagree": 0}, "mean_difference": -0.07, "mean_absolute_difference_as_percent_of_the_mean_size": 10.5, "mean_absolute_difference_in_changes_between_members_as_percent_of_their_mean_size": 0.0}, "PBEsol against r²SCAN+rVV10": {"on_each_member's_sign": {"agree": 3, "disagree": 0}, "on_each_pair's_order": {"agree": 3, "disagree": 0}, "mean_difference": -0.0267, "mean_absolute_difference_as_percent_of_the_mean_size": 4.0, "mean_absolute_difference_in_changes_between_members_as_percent_of_their_mean_size": 13.3}, "LDA against r²SCAN+rVV10": {"on_each_member's_sign": {"agree": 3, "disagree": 0}, "on_each_pair's_order": {"agree": 3, "disagree": 0}, "mean_difference": 0.0467, "mean_absolute_difference_as_percent_of_the_mean_size": 7.0, "mean_absolute_difference_in_changes_between_members_as_percent_of_their_mean_size": 20.0}}}, {"quantity": "the wurtzite phase's d33 with its plane clamped, in pm/V", "methods_and_checks": ["DFT, for one domain at 0 K, from structures that the learned potential PET-MAD proposed. Each functional has its own relaxations. This quantity wasn't checked against measurements in GaN."], "members": [{"member": "n = 0 (Ga48N48)", "r²SCAN+rVV10": 1.31, "r²SCAN": 1.17, "PBEsol": 1.29, "LDA": 1.35}, {"member": "n = 4 (Ga40Mg4Ti4N48)", "r²SCAN+rVV10": 1.74, "r²SCAN": 1.57, "PBEsol": 1.78, "LDA": 1.86}, {"member": "n = 8 (Ga32Mg8Ti8N48)", "r²SCAN+rVV10": 2.18, "r²SCAN": 1.99, "PBEsol": 2.28, "LDA": 2.37}], "agreement": {"margin": 0.05, "all methods": {"on_each_member's_sign": {"agree": 3, "disagree": 0}, "on_each_pair's_order": {"agree": 3, "disagree": 0}}, "r²SCAN against r²SCAN+rVV10": {"on_each_member's_sign": {"agree": 3, "disagree": 0}, "on_each_pair's_order": {"agree": 3, "disagree": 0}, "mean_difference": -0.167, "mean_absolute_difference_as_percent_of_the_mean_size": 9.6, "mean_absolute_difference_in_changes_between_members_as_percent_of_their_mean_size": 5.7}, "PBEsol against r²SCAN+rVV10": {"on_each_member's_sign": {"agree": 3, "disagree": 0}, "on_each_pair's_order": {"agree": 3, "disagree": 0}, "mean_difference": 0.04, "mean_absolute_difference_as_percent_of_the_mean_size": 3.1, "mean_absolute_difference_in_changes_between_members_as_percent_of_their_mean_size": 13.8}, "LDA against r²SCAN+rVV10": {"on_each_member's_sign": {"agree": 3, "disagree": 0}, "on_each_pair's_order": {"agree": 3, "disagree": 0}, "mean_difference": 0.117, "mean_absolute_difference_as_percent_of_the_mean_size": 6.7, "mean_absolute_difference_in_changes_between_members_as_percent_of_their_mean_size": 17.2}}}, {"quantity": "the wurtzite phase's thickness coupling kt², in %", "methods_and_checks": ["DFT, for one domain at 0 K, from structures that the learned potential PET-MAD proposed. Each functional has its own relaxations. This quantity wasn't checked against measurements in GaN."], "members": [{"member": "n = 0 (Ga48N48)", "r²SCAN+rVV10": 0.8, "r²SCAN": 0.7, "PBEsol": 0.7, "LDA": 0.9}, {"member": "n = 4 (Ga40Mg4Ti4N48)", "r²SCAN+rVV10": 1.1, "r²SCAN": 0.9, "PBEsol": 1.1, "LDA": 1.3}, {"member": "n = 8 (Ga32Mg8Ti8N48)", "r²SCAN+rVV10": 1.5, "r²SCAN": 1.2, "PBEsol": 1.4, "LDA": 1.7}], "agreement": {"margin": 0.15, "all methods": {"on_each_member's_sign": {"agree": 3, "disagree": 0}, "on_each_pair's_order": {"agree": 3, "disagree": 0}}, "r²SCAN against r²SCAN+rVV10": {"on_each_member's_sign": {"agree": 3, "disagree": 0}, "on_each_pair's_order": {"agree": 3, "disagree": 0}, "mean_difference": -0.2, "mean_absolute_difference_as_percent_of_the_mean_size": 17.6, "mean_absolute_difference_in_changes_between_members_as_percent_of_their_mean_size": 28.6}, "PBEsol against r²SCAN+rVV10": {"on_each_member's_sign": {"agree": 3, "disagree": 0}, "on_each_pair's_order": {"agree": 3, "disagree": 0}, "mean_difference": -0.0667, "mean_absolute_difference_as_percent_of_the_mean_size": 5.9, "mean_absolute_difference_in_changes_between_members_as_percent_of_their_mean_size": 14.3}, "LDA against r²SCAN+rVV10": {"on_each_member's_sign": {"agree": 3, "disagree": 0}, "on_each_pair's_order": {"agree": 3, "disagree": 0}, "mean_difference": 0.167, "mean_absolute_difference_as_percent_of_the_mean_size": 14.7, "mean_absolute_difference_in_changes_between_members_as_percent_of_their_mean_size": 14.3}}}, {"quantity": "the wurtzite phase's C33, in GPa", "methods_and_checks": ["DFT, for one domain at 0 K, from structures that the learned potential PET-MAD proposed. Each functional has its own relaxations. Against measurements, the stiffness of stress-free cells in r²SCAN+rVV10 had errors of −2 to +5% (5 values) in GaN."], "members": [{"member": "n = 0 (Ga48N48)", "r²SCAN+rVV10": 449.0, "r²SCAN": 443.0, "PBEsol": 425.0, "LDA": 455.0}, {"member": "n = 4 (Ga40Mg4Ti4N48)", "r²SCAN+rVV10": 386.0, "r²SCAN": 381.0, "PBEsol": 364.0, "LDA": 389.0}, {"member": "n = 8 (Ga32Mg8Ti8N48)", "r²SCAN+rVV10": 337.0, "r²SCAN": 334.0, "PBEsol": 318.0, "LDA": 338.0}], "agreement": {"margin": 1.5, "all methods": {"on_each_member's_sign": {"agree": 3, "disagree": 0}, "on_each_pair's_order": {"agree": 3, "disagree": 0}}, "r²SCAN against r²SCAN+rVV10": {"on_each_member's_sign": {"agree": 3, "disagree": 0}, "on_each_pair's_order": {"agree": 3, "disagree": 0}, "mean_difference": -4.67, "mean_absolute_difference_as_percent_of_the_mean_size": 1.2, "mean_absolute_difference_in_changes_between_members_as_percent_of_their_mean_size": 2.7}, "PBEsol against r²SCAN+rVV10": {"on_each_member's_sign": {"agree": 3, "disagree": 0}, "on_each_pair's_order": {"agree": 3, "disagree": 0}, "mean_difference": -21.7, "mean_absolute_difference_as_percent_of_the_mean_size": 5.5, "mean_absolute_difference_in_changes_between_members_as_percent_of_their_mean_size": 4.5}, "LDA against r²SCAN+rVV10": {"on_each_member's_sign": {"agree": 3, "disagree": 0}, "on_each_pair's_order": {"agree": 3, "disagree": 0}, "mean_difference": 3.33, "mean_absolute_difference_as_percent_of_the_mean_size": 0.9, "mean_absolute_difference_in_changes_between_members_as_percent_of_their_mean_size": 4.5}}}]}